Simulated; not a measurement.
{"formula": "TiW", "space_group": "P2_1/m", "property": "relaxed structure and formation energy", "method": {"name": "r²SCAN", "program": "dft", "known_error": "On alloys and other crystals with few anions or none in our tests, it missed measured formation enthalpies by 0.05 eV per atom and volumes by 1.5% on average. Its competing phases and elements may have used one too. Put on one zero, their energies agreed within 0.13 meV per atom in nine of ten, but about one magnetic run in fifty ended in another state."}, "notes": ["A learned potential took the relaxation's first steps, and DFT finished it. No distortion of lower symmetry was looked for, except any that an order of spins or orbitals brings, so the crystal may be unstable against one.", "The values with spin–orbit coupling rest on a further run, with no atom moved and the spins started along c. All the others leave it out.", "The hull is built from a list of measured and predicted phases of these elements, in the same method. Most of those were relaxed by a learned potential and then loosely by DFT, which in a few left the potential's cell as it was.", "In our tests the cohesive energies of 22 transition metals missed by 0.4 eV per atom on average, and a compound carries its elements' errors in proportion.", "The states at the Fermi level are averaged over about 0.1 eV.", "A label such as Ti1 counts that element's sites, in the structure's order.", "The formation energy is relative to ω-Ti (lower in r²SCAN than its usual form) and bcc W.", "r²SCAN can give a metal moments that are too large, or that the real one lacks, and can choose the wrong order."], "values": {"formation_energy_eV_per_atom": 0.014, "energy_above_hull_meV_per_atom": 68, "cohesive_energy_eV_per_atom": 6.31, "band_gap_eV": 0.0, "states_at_fermi_level_per_eV_per_atom": 1.06, "unenhanced_sommerfeld_coefficient_mJ_per_K2_per_mol_of_atoms": 2.51, "density_g_per_cm3": 11.91, "volume_Å3_per_atom": 16.16, "magnetic_order": "antiferromagnetic", "kind_of_order_is_decided_in_this_method": true, "net_moment_μB_per_formula_unit": 0.0, "formation_energy_with_spin_orbit_eV_per_atom": 0.023, "band_gap_with_spin_orbit_eV": 0.0, "states_at_fermi_level_with_spin_orbit_per_eV_per_atom": 1.06, "dimensions_of_bonding": 3, "is_polar": false, "nearest_neighbours_Å": {"W–W": 2.68, "Ti–W": 2.69}, "neighbours": {"Ti1": "7 W at 2.73 to 3.15 Å and 7 Ti at 2.78 to 3.27 Å", "Ti2": "7 W at 2.73 to 3.17 Å and 7 Ti at 2.78 to 3.27 Å", "Ti3": "8 W (2 at 2.69 to 2.73 and 6 at 3.16 to 3.26 Å) and 6 Ti (5 at 2.78 and 1 at 2.79 Å)", "W1": "4 W (1 at 2.68, 1 at 2.70 and 2 at 3.18 Å) and 10 Ti at 2.73 to 3.26 Å", "W2": "7 W (5 at 2.70 to 2.77 and 2 at 3.15 to 3.20 Å) and 7 Ti (3 at 2.73 to 2.79 and 4 at 3.16 to 3.17 Å)", "W3": "9 W (5 at 2.68 to 2.75 and 4 at 3.15 to 3.20 Å) and 5 Ti (3 at 2.69 to 2.78 and 2 at 3.15 Å)"}, "lowest_mixture_of_other_formulas": [{"formula": "TiW4", "space_group": "R-3m", "share_of_atoms": 0.625, "formation_energy_eV_per_atom": -0.085, "structure_is_from": "our own calculations"}, {"formula": "Ti", "share_of_atoms": 0.375}], "energy_above_that_mixture_meV_per_atom": 68}, "structure": {"cell": {"a": 6.355, "b": 4.496, "c": 6.967, "beta": 103.06}, "sites": [["Ti", "2e", 0.0347, 0.25, 0.1675], ["Ti", "2e", 0.5488, 0.25, 0.1689], ["Ti", "2e", 0.7066, 0.25, 0.8269], ["W", "2e", 0.2067, 0.25, 0.8255], ["W", "2e", 0.373, 0.25, 0.5013], ["W", "2e", 0.8783, 0.25, 0.5069]], "relaxed_in": "r²SCAN", "before_relaxation": {"source": "a calculated one from the Open Quantum Materials Database", "space_group": "P2_1/m", "cell": {"a": 6.354, "b": 4.512, "c": 6.937, "beta": 102.96}, "sites": [["Ti", "2e", 0.0349, 0.25, 0.1663], ["Ti", "2e", 0.547, 0.25, 0.1664], ["Ti", "2e", 0.7064, 0.25, 0.8237], ["W", "2e", 0.2084, 0.25, 0.8302], ["W", "2e", 0.3736, 0.25, 0.5007], ["W", "2e", 0.8775, 0.25, 0.5057]]}}, "notes_on_the_results": {"notes": ["Another structure of this formula, one from OQMD in space group Cmmm, lies 22 meV per atom below the crystal. That structure has a formation energy of −0.008 eV per atom and 16.0 Å³ per atom, and is listed with 10 atoms in its primitive cell. On its own mesh of k-points, that structure's gap is zero in r²SCAN."]}, "run_times": {"relaxation_and_ground_state": ["The learned potential PET-MAD, first guess at the structure, which DFT may not use (12 atoms): 11 s on 4 vCPUs (AMD EPYC).", "r²SCAN single point, 2 runs (12 atoms): 16 s (168 k-points, light settings) and 25 s (48 k-points, spin-polarised) on 4 vCPUs (AMD EPYC).", "r²SCAN single point, 31 runs: from 11 s (12 atoms, 168 k-points, spin-polarised, light settings) to 66 s (24 atoms, 105 k-points, spin-polarised, light settings) on 16 vCPUs (AMD EPYC), summing to 16 min.", "r²SCAN relaxation, 9 runs: from 23 s (12 atoms, 210 k-points, 7 steps) to 2.5 min (24 atoms, 105 k-points, spin-polarised, 8 steps) on 16 vCPUs (AMD EPYC), summing to 11 min.", "r²SCAN single point, 12 runs (spin-polarised, light settings): from 39 s (24 atoms, 100 k-points) to 3.0 min (12 atoms, 168 k-points) on 16 vCPUs (AMD EPYC), summing to 22 min.", "r²SCAN single point with band energies (24 atoms, 240 k-points, bands at 191 k-points, spin-polarised): 2.1 min on 16 vCPUs (AMD EPYC).", "r²SCAN single point with density of states (24 atoms, 70 k-points, 560-point k-mesh for the density of states, spin-polarised): 85 s on 16 vCPUs (AMD EPYC).", "r²SCAN+SOC single point with density of states (24 atoms, 70 k-points, 560-point k-mesh for the density of states): 24 min on 16 vCPUs (AMD EPYC).", "Together these used 20 vCPU-hours."]}}